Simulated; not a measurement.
{"formula": "FeSn2O2Cl2", "space_group": "C2/m", "property": "altermagnetism and spin splitting", "method": {"name": "r²SCAN+U+rVV10 (U = 2.5 eV on Fe)", "program": "dft", "known_error": "Its classing of a given order agreed with a second analysis for all 137 antiferromagnets in our tests, so it is as sure as the calculated order and structure."}, "notes": ["The values leave out spin–orbit coupling.", "The remaining notes are on the crystal's structure and ground state.", "In our tests on oxides, the gap in r²SCAN with a U missed measured ones by 0.5 eV on average, and was about as often too wide as too narrow.", "r²SCAN+U+rVV10 can choose the wrong magnetic order, or give one to a crystal that really has none."], "structure": {"cell": {"a": 11.759, "b": 3.591, "c": 7.802, "beta": 124.32}, "sites": [["Fe", "2a", 0, 0, 0], ["Sn", "4i", 0.1844, 0, 0.7697], ["O", "4i", 0.1902, 0, 0.057], ["Cl", "4i", 0.4229, 0, 0.7256]], "relaxed_in": "r²SCAN+U+rVV10 (U = 2.5 eV on Fe)", "starting_structure": "a calculated one from the Alexandria database"}, "values": {"is_altermagnet": false, "largest_spin_moment_within_a_sphere_μB": 3.37}, "ground_state": {"method": "r²SCAN+U+rVV10", "program": "dft", "energy_above_hull_meV_per_atom": 0, "magnetic_order": "antiferromagnetic"}, "notes_on_the_results": {"notes": ["In the calculated order, spins are parallel out to 3.59 Å, and opposed in all of the Fe–Fe pairs at 6.15 Å and in all at 6.85 Å. The real crystal's pattern can be another.", "It isn't an altermagnet, since a translation takes one spin's atoms to the other's, which makes the two spins' bands the same at every k-point. None of the orders that were searched is one."]}}